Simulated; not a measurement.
{"formula": "CaMnSi", "space_group": "P4/nmm", "property": "orbital make-up of the electronic states", "method": {"name": "r²SCAN, with Löwdin's projections of the states", "program": "our DFT code", "known_error": "In our tests on 61 crystals, our DFT code and VASP agreed within 0.05 eV on a centre and 1 point on a share nine times in ten, but another choice of orbitals often changes a share by 10 to 60% of itself, and typically moves a centre by 0.1 eV, or by 0.3 for an early metal's d and 0.7 for a metal's p."}, "notes": ["Our DFT code projects the states on free atoms' orbitals, made orthogonal by Löwdin's method, and our own script averages over energy, so counts and shares are approximate.", "A shell's centre is the mean energy of the middle 80% of its filled states, over all its element's atoms, and its marks are the means around their 10% and 90% points. Its count includes its share of the bonds, so a formally empty shell has one too.", "Energies are from the valence-band top, and states are counted down to −12 eV, or −17 for Si 3p. A shell may have gaps between its marks, so its centre is a mean and needn't be a level. Weight in a distant band can pull a mark far out, and the centre too.", "The shares of the highest filled and the lowest empty state are means over any states that are degenerate with them. Those within 0.3 eV can differ, since a flatter band nearby can outweigh that state.", "The rest of the states lies in shells that aren't named, such as most elements' outer s, or in no orbital, as between the atoms. Most metals' empty p shells aren't projected on, so their neighbours' counts and shares take in part of that weight.", "The empty d shell of Ca is projected on for the shares, and not for the counts.", "The d shell of Ca is wide enough to take in part of the neighbours' states, so its weight in the filled states can be too high.", "The remaining notes are on the crystal's structure and ground state.", "r²SCAN can choose the wrong magnetic order, or give one to a crystal that really has none."], "caution": "The crystal's structure or ground state is in some doubt; see the notes after the results.", "structure": {"origin_choice": 2, "cell": {"a": 4.197, "c": 7.06}, "sites": [["Ca", "2c", 0.25, 0.25, 0.3326], ["Mn", "2a", 0.75, 0.25, 0], ["Si", "2c", 0.25, 0.25, 0.7908]], "relaxed_in": "r²SCAN", "starting_structure": "a measured one from the Crystallography Open Database"}, "values": {"filled_shells": {"Mn 3d": {"electrons_per_atom": 5.6, "centre_eV": -3.35, "lower_mark_eV": -4.4, "upper_mark_eV": -1.3}, "Si 3p": {"electrons_per_atom": 4.0, "centre_eV": -2.47, "lower_mark_eV": -4.5, "upper_mark_eV": -0.9}}, "shares_within_0.3_eV_of_the_valence_band_top_percent": {"Mn 3d": 47, "Si 3p": 39, "Ca 3d": 10, "the rest": 4}, "shares_within_0.3_eV_of_the_conduction_band_bottom_percent": {"Mn 3d": 49, "Ca 3d": 28, "Si 3p": 5, "the rest": 18}, "shares_of_the_highest_filled_state_percent": {"Mn 3d": 50, "Si 3p": 41, "Ca 3d": 5, "the rest": 4}, "shares_of_the_lowest_empty_state_percent": {"Ca 3d": 53, "Mn 3d": 26, "Si 3p": 5, "the rest": 16}}, "ground_state": {"method": "r²SCAN", "program": "our DFT code", "energy_above_hull_meV_per_atom": 0, "magnetic_order": "antiferromagnetic"}, "notes_on_the_results": {"notes": ["The remaining notes are on the crystal's structure and ground state.", "Calculated moments can open a gap as narrow as this crystal's in one that is really a metal, as r²SCAN's do in TaSe₂, though a real gap may also be wider."]}, "run_times": {"this_property": ["Our DFT code, r²SCAN single point with density of states, 2 runs (12 atoms, 147 k-points, 676-point k-mesh for the density of states, spin-polarised): 15 s each on 16 vCPUs (AMD EPYC).", "Of these, the runs added for the analysis of the shells (methods run: r²SCAN) used 4.0 vCPU-minutes.", "Of these, the runs added for the analysis of the band edges (methods run: r²SCAN) used 4.0 vCPU-minutes.", "A calculation may also rest on runs that weren't added for it."]}}